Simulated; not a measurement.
{"material": "Rh on InGaP₂(110)", "family": "semiconductors under one contact", "design": {"semiconductor": "InGaP2", "face": "(110)", "contact": "Rh"}, "name": "Rh on InGaP₂(110)", "semiconductor": "InGaP2", "semiconductor_face": "(110)", "contact": "Rh", "contact_structure": "fcc", "contact_space_group": "Fm-3m", "spin": "none, so any magnetic order is left out", "terminating_element": null, "segregated_element": null, "method": "Periodic cells of alternating semiconductor and contact, each with two interfaces and its own orientation of the contact, which takes the strain. The learned potential PET-MAD chose each cell's endings and arrangement. Our DFT code then relaxed all but the semiconductor's middle in r²SCAN (PAW, 480 eV). A barrier joins r²SCAN's Fermi level to the bulk's HSE06 band edges through the electrostatic potential in that middle, with spin–orbit coupling in the valence edge. It and the interface energy are means of the cell's two interfaces. The interface energy is against the bulk semiconductor and the strained contact, whose strain energy is the learned potential's, at the chemical potentials given, which are in the middle of any range that is left free, and against the pure element for any added atoms. That with no reservoir has each cell at the potentials that favour it least, of those that the two crystals allow with the difference between the two mixed elements held as given. A relaxation has settled once its forces are under 0.12 eV/Å and the next step promises under 0.03 eV, or once they are under 0.35 eV/Å and two steps have gained under 0.03 eV.", "check_against_measurements": {"summary": "The calculated electron barriers were compared with 84 published values, for cleanly laid metals and a few silicides on 16 semiconductors, and their difference between two semiconductors under one contact was 0.42 eV off (root mean square), or 0.38 eV without two partly finished cases. Diamond, SiC, GaN and ZnO were then set aside, as their barriers had been 0.6 to 1.2 eV off in separate checks of changing the contact, and on the other eleven it was 0.30 eV off, against 0.58 eV for predicting none, with barriers that were 0.16 eV too low on average, and nearly 0.4 eV on ZnS, ZnTe and CdTe. The difference between two contacts on one III–V crystal was worse than predicting none, and so was that between two nitrides or other such compounds on Si or Ge. On Ge, counting a later comparison, six of the seven contacts that were calculated under 0.35 eV measure 0.49 to 0.60. The ordered alloys, InAs, GaSb, AlSb, AlP, BP, BAs, BeTe, CdSe, the polar faces of CdS, compound contacts on any of these but Si and Ge, hole barriers, interface energies and the effect of changing the face are unchecked.", "properties": {"electron barrier": {"bar": "missed, with an error in a change of 0.42 eV, against a bar of 0.40 and 1.50 for predicting no change, once two partly finished cases are counted", "least_change_taken_as_resolved": "0.45 eV"}}, "failed": {"a barrier's change between two contacts on one III–V crystal": "an error in a change of 0.22 eV, against a bar of 0.40 and 0.17 for predicting no change", "a barrier's change between two nitrides or other such compounds on Si or Ge": "an error in a change of 0.36 eV, against a bar of 0.40 and 0.26 for predicting no change"}}, "notes": ["every interface is clean and at 0 K; the search lets the outer 3 to 4 Å of each crystal mix, which for a reactive metal can take up most or all of the contact, as that may be only 11 Å thick", "the search is short and can miss the lowest arrangement, and the barriers have no image lowering or band bending", "the k-mesh is shifted to leave out the zone's centre, so states at a band's very edge aren't sampled; a negative barrier means that the Fermi level lies in the band, and its size is rough", "VASP supplied the band edges' small steps from the k-mesh to the true extrema, and the spin–orbit shift", "the two mixed elements' chemical potentials differ as the energies of formation of InP and GaP do, or as nearly as the contact allows", "InGaP₂ is an ordered crystal, which stands for the alloy with equal parts"], "caution": "Some of these results are doubtful; see the notes after them.", "electron_barrier_eV": 1.04, "hole_barrier_eV": 0.7, "hse06_band_gap_eV": 1.73, "interface_energy_J_per_m2": -1.76, "interface_energy_with_no_reservoir_J_per_m2": -1.5, "values_are": "means over the cells", "cells_without_a_result": 0, "barrier_standard_error_eV": 0.13, "barrier_standard_error_is": "from these cells' scatter", "chemical_potentials_against_the_elements_eV": {"In": -0.35, "Ga": -0.64, "P": -0.35, "Rh": 0.0}, "cells": [{"contact_face": "(110)", "contact_strains_percent": [6.3, 5.3], "area_angstrom2": 45.7, "formula": "Ga12In12P30Rh42", "electron_barrier_eV": 1.16, "hole_barrier_eV": 0.57, "interface_energy_J_per_m2": -2.62, "rough_electron_barriers_at_the_semiconductors_upper_and_lower_faces_from_the_field_in_its_middle_eV": [1.27, 1.05], "depth_of_the_deepest_atom_whose_bonding_differs_from_the_bulks_angstrom": 4.0, "k_mesh": [4, 4, 1], "largest_force_eV_per_angstrom": 0.106, "relaxation_settled": true, "thickest_mixed_layer_angstrom": 5.3, "contact_atoms": 42, "contact_atoms_over_3.6_angstrom_from_the_semiconductors": 8, "structure_from_the_learned_potential": {"lattice_angstrom": [[4.002, 5.714, 0.0], [-4.002, 5.714, 0.0], [0.021, -0.301, 38.006]], "species": ["Rh", "Rh", "Rh", "Rh", "P", "P", "P", "Rh", "Rh", "Rh", "Rh", "In", "Rh", "P", "Rh", "P", "Rh", "In", "Rh", "Rh", "P", "P", "Ga", "Ga", "In", "In", "P", "P", "Ga", "P", "Ga", "P", "P", "In", "P", "In", "Ga", "P", "Ga", "P", "P", "In", "P", "In", "Ga", "P", "Ga", "P", "P", "In", "P", "In", "Ga", "P", "Ga", "P", "P", "P", "In", "In", "Rh", "Ga", "Ga", "Rh", "P", "Rh", "Rh", "Rh", "Rh", "P", "Rh", "Rh", "P", "Rh", "P", "P", "Rh", "Rh", "Rh", "Rh", "Rh", "Rh", "Rh", "Rh", "Rh", "Rh", "Rh", "Rh", "Rh", "Rh", "Rh", "Rh", "Rh", "Rh", "Rh", "Rh"], "cartesian_positions_angstrom": [[-0.011, 4.472, -16.822], [0.288, 7.409, -16.836], [0.206, 10.269, -16.806], [-0.098, 1.68, -16.629], [2.114, 4.656, -16.166], [1.97, 8.872, -16.052], [-1.846, 7.389, -16.117], [-1.826, 5.372, -15.07], [1.166, 6.063, -14.676], [1.498, 3.168, -14.462], [0.142, 8.723, -14.444], [3.825, 6.049, -14.043], [-1.199, 2.77, -14.035], [-0.227, 4.691, -13.525], [-1.14, 6.666, -12.715], [-1.111, 8.925, -12.463], [0.8, 10.207, -12.17], [1.395, 7.566, -11.968], [1.468, 4.876, -12.051], [1.356, 2.254, -10.74], [-1.909, 5.803, -10.771], [-0.861, 1.933, -10.093], [3.526, 5.301, -10.176], [0.105, 4.61, -10.06], [-1.986, 8.371, -8.172], [2.035, 8.594, -7.981], [-0.033, 10.056, -8.021], [0.106, 4.295, -7.764], [4.002, 5.714, -6.003], [-2.001, 7.021, -6.003], [0.0, 5.714, -6.003], [2.001, 7.021, -6.003], [0.0, 10.119, -4.002], [2.001, 2.857, -4.002], [0.0, 4.406, -4.002], [-2.001, 2.857, -4.002], [4.002, 5.714, -2.001], [-2.001, 7.021, -2.001], [0.0, 5.714, -2.001], [2.001, 7.021, -2.001], [0.0, 10.119, 0.0], [2.001, 2.857, 0.0], [0.0, 4.406, 0.0], [-2.001, 2.857, 0.0], [4.002, 5.714, 2.001], [-2.001, 7.021, 2.001], [0.0, 5.714, 2.001], [2.001, 7.021, 2.001], [0.0, 10.119, 4.002], [2.001, 2.857, 4.002], [0.0, 4.406, 4.002], [-2.001, 2.857, 4.002], [4.002, 5.714, 6.003], [-2.001, 7.021, 6.003], [0.0, 5.714, 6.003], [2.001, 7.021, 6.003], [-0.028, 10.402, 8.085], [-0.025, 4.429, 8.006], [-2.329, 7.225, 8.589], [2.496, 7.824, 8.323], [-2.086, 4.552, 9.251], [1.964, 4.205, 9.334], [-0.105, 5.938, 10.102], [-4.34, 6.008, 10.017], [0.523, 9.673, 10.975], [1.544, 7.675, 10.787], [-1.223, 8.122, 10.906], [-1.337, 4.742, 11.954], [1.494, 4.902, 11.754], [-2.069, 6.772, 12.74], [0.15, 10.925, 12.823], [0.24, 2.356, 12.193], [2.458, 6.788, 12.663], [0.15, 7.046, 13.18], [0.224, 4.236, 13.651], [0.211, 9.066, 14.156], [-2.008, 8.416, 14.442], [-1.775, 5.503, 14.633], [2.413, 8.416, 14.345], [2.039, 5.518, 14.557], [0.118, 10.174, 16.054], [0.157, 1.356, 16.041], [0.167, 4.062, 15.985], [0.125, 7.087, 15.962], [2.075, 5.706, 17.203], [2.1, 8.5, 17.088], [-1.825, 5.71, 17.266], [-1.853, 8.492, 17.241], [0.16, 7.081, 18.507], [0.161, 9.853, 18.567], [0.158, 1.311, 18.609], [0.139, 4.298, 18.562], [-1.874, 8.507, 19.939], [2.176, 5.66, 19.83], [2.214, 8.494, 19.683], [-1.853, 5.661, 19.884]]}, "structure_relaxed_in_r2scan": {"lattice_angstrom": [[4.002, 5.714, 0.0], [-4.002, 5.714, 0.0], [-0.023, -0.227, 37.994]], "species": ["Rh", "Rh", "Rh", "Rh", "P", "P", "P", "Rh", "Rh", "Rh", "Rh", "In", "Rh", "P", "Rh", "P", "Rh", "In", "Rh", "Rh", "P", "P", "Ga", "Ga", "In", "In", "P", "P", "Ga", "P", "Ga", "P", "P", "In", "P", "In", "Ga", "P", "Ga", "P", "P", "In", "P", "In", "Ga", "P", "Ga", "P", "P", "In", "P", "In", "Ga", "P", "Ga", "P", "P", "P", "In", "In", "Rh", "Ga", "Ga", "Rh", "P", "Rh", "Rh", "Rh", "Rh", "P", "Rh", "Rh", "P", "Rh", "P", "P", "Rh", "Rh", "Rh", "Rh", "Rh", "Rh", "Rh", "Rh", "Rh", "Rh", "Rh", "Rh", "Rh", "Rh", "Rh", "Rh", "Rh", "Rh", "Rh", "Rh"], "cartesian_positions_angstrom": [[0.101, 4.437, -16.878], [0.291, 7.38, -16.873], [0.205, 10.203, -16.819], [-0.028, 1.691, -16.624], [2.152, 4.799, -16.11], [1.971, 8.853, -16.057], [-1.804, 7.453, -16.073], [-1.739, 5.369, -15.156], [1.179, 6.154, -14.615], [1.501, 3.258, -14.447], [0.145, 8.694, -14.462], [3.95, 6.14, -14.036], [-1.182, 2.806, -14.042], [-0.234, 4.732, -13.508], [-1.18, 6.703, -12.755], [-1.115, 8.967, -12.475], [0.778, 10.206, -12.181], [1.42, 7.58, -11.986], [1.474, 4.908, -12.04], [1.363, 2.289, -10.769], [-1.932, 5.83, -10.812], [-0.848, 1.917, -10.078], [3.494, 5.284, -10.174], [0.069, 4.633, -10.084], [-2.011, 8.36, -8.177], [2.03, 8.579, -7.98], [-0.043, 10.038, -8.023], [0.084, 4.317, -7.78], [4.002, 5.714, -6.003], [-2.001, 7.021, -6.003], [0.0, 5.714, -6.003], [2.001, 7.021, -6.003], [0.0, 10.119, -4.002], [2.001, 2.857, -4.002], [0.0, 4.406, -4.002], [-2.001, 2.857, -4.002], [4.002, 5.714, -2.001], [-2.001, 7.021, -2.001], [0.0, 5.714, -2.001], [2.001, 7.021, -2.001], [0.0, 10.119, 0.0], [2.001, 2.857, 0.0], [0.0, 4.406, 0.0], [-2.001, 2.857, 0.0], [4.002, 5.714, 2.001], [-2.001, 7.021, 2.001], [0.0, 5.714, 2.001], [2.001, 7.021, 2.001], [0.0, 10.119, 4.002], [2.001, 2.857, 4.002], [0.0, 4.406, 4.002], [-2.001, 2.857, 4.002], [4.002, 5.714, 6.003], [-2.001, 7.021, 6.003], [0.0, 5.714, 6.003], [2.001, 7.021, 6.003], [0.001, 10.355, 8.068], [-0.021, 4.417, 8.007], [-2.326, 7.2, 8.599], [2.495, 7.821, 8.334], [-2.058, 4.558, 9.285], [1.971, 4.182, 9.32], [-0.082, 5.948, 10.116], [-4.346, 5.966, 10.012], [0.548, 9.673, 10.999], [1.556, 7.668, 10.788], [-1.217, 8.12, 10.923], [-1.298, 4.791, 11.993], [1.515, 4.914, 11.743], [-2.065, 6.807, 12.744], [0.172, 10.946, 12.82], [0.242, 2.374, 12.175], [2.476, 6.795, 12.653], [0.174, 7.035, 13.205], [0.258, 4.232, 13.633], [0.229, 9.074, 14.161], [-1.973, 8.448, 14.421], [-1.832, 5.531, 14.666], [2.421, 8.428, 14.336], [2.075, 5.548, 14.579], [0.109, 10.168, 16.047], [0.146, 1.352, 16.048], [0.17, 4.089, 15.925], [0.132, 7.12, 15.935], [2.058, 5.7, 17.201], [2.118, 8.561, 17.086], [-1.835, 5.747, 17.281], [-1.856, 8.528, 17.221], [0.15, 7.132, 18.502], [0.154, 9.917, 18.572], [0.172, 1.38, 18.615], [0.134, 4.295, 18.547], [-1.861, 8.558, 19.906], [2.18, 5.726, 19.836], [2.196, 8.502, 19.7], [-1.856, 5.687, 19.923]]}}, {"contact_face": "(110)", "contact_strains_percent": [0.2, -0.7], "area_angstrom2": 91.5, "formula": "Ga24In22P51Rh91", "electron_barrier_eV": 0.91, "hole_barrier_eV": 0.82, "interface_energy_J_per_m2": -0.91, "depth_of_the_deepest_atom_whose_bonding_differs_from_the_bulks_angstrom": 6.0, "k_mesh": [4, 2, 1], "largest_force_eV_per_angstrom": 0.109, "relaxation_settled": true, "thickest_mixed_layer_angstrom": 7.1, "contact_atoms": 91, "contact_atoms_over_3.6_angstrom_from_the_semiconductors": 26, "structure_from_the_learned_potential": {"lattice_angstrom": [[8.004, 0.0, 0.0], [0.0, 11.427, 0.0], [3.27, 4.732, 36.141]], "species": ["Rh", "Rh", "Rh", "Rh", "Rh", "Rh", "Rh", "Rh", "Rh", "Rh", "Rh", "P", "Rh", "Rh", "Rh", "Rh", "Rh", "P", "P", "Rh", "P", "P", "P", "Rh", "Rh", "P", "Rh", "Rh", "In", "P", "Rh", "Rh", "Rh", "Rh", "Rh", "Rh", "Ga", "Ga", "Rh", "Ga", "In", "Ga", "In", "In", "In", "P", "P", "P", "P", "Ga", "P", "Ga", "P", "Ga", "P", "Ga", "P", "P", "In", "P", "In", "P", "In", "P", "In", "Ga", "P", "Ga", "P", "Ga", "P", "Ga", "P", "P", "In", "P", "In", "P", "In", "P", "In", "Ga", "P", "Ga", "P", "Ga", "P", "Ga", "P", "P", "In", "P", "In", "P", "In", "P", "In", "Ga", "P", "Ga", "P", "Ga", "P", "Ga", "P", "P", "Rh", "P", "P", "In", "In", "In", "In", "P", "Rh", "Rh", "Ga", "Ga", "Ga", "Rh", "Ga", "In", "Rh", "Rh", "Rh", "Rh", "P", "Rh", "Rh", "Rh", "P", "Rh", "P", "Rh", "Rh", "P", "P", "Rh", "Rh", "Rh", "Rh", "Rh", "P", "Rh", "Rh", "Rh", "Rh", "Rh", "Rh", "Rh", "Rh", "P", "Rh", "Rh", "Rh", "Rh", "Rh", "Rh", "Rh", "Rh", "Rh", "Rh", "Rh", "Rh", "Rh", "Rh", "Rh", "Rh", "Rh", "Rh", "Rh", "Rh", "Rh", "Rh", "Rh", "Rh", "Rh", "Rh", "Rh", "Rh", "Rh", "Rh", "Rh", "Rh", "Rh", "Rh", "Rh", "Rh"], "cartesian_positions_angstrom": [[6.19, 9.631, -15.013], [0.633, 1.961, -15.008], [3.367, 5.89, -15.013], [2.428, 8.32, -14.958], [4.213, 3.3, -14.783], [7.805, 4.544, -14.903], [1.688, 10.854, -14.856], [6.942, 7.105, -14.809], [5.244, 0.712, -14.773], [5.586, 5.263, -13.446], [4.265, 9.634, -13.346], [1.95, 1.105, -13.374], [1.267, 6.276, -13.245], [0.211, 8.933, -13.295], [7.588, 11.634, -13.127], [6.735, 2.828, -13.028], [1.61, 3.467, -13.155], [5.916, 7.941, -12.949], [3.328, 4.866, -13.032], [3.915, 1.771, -12.61], [2.361, 8.558, -12.709], [5.32, 11.476, -12.548], [7.624, 5.002, -12.434], [3.916, 7.026, -12.21], [2.177, 10.767, -11.889], [7.85, 1.702, -11.375], [6.264, 9.668, -11.441], [6.46, 6.587, -11.026], [4.902, 3.848, -10.993], [0.461, 9.508, -11.025], [1.936, 2.181, -10.768], [1.64, 7.659, -10.669], [2.406, 4.839, -10.929], [7.576, 3.845, -10.477], [5.784, 1.355, -10.589], [4.181, 8.721, -9.805], [2.722, 0.249, -9.555], [3.991, 6.309, -9.708], [0.24, 11.391, -9.881], [0.403, 5.975, -9.498], [6.297, 7.882, -8.447], [5.875, -0.643, -9.157], [2.056, 2.81, -8.147], [5.908, 2.684, -8.196], [1.925, 8.39, -8.133], [4.01, 4.508, -7.997], [3.845, 10.306, -8.081], [-0.009, 4.255, -7.917], [-0.083, 10.052, -7.894], [8.004, 0.0, -6.003], [6.003, 7.021, -6.003], [8.004, 5.714, -6.003], [6.003, 1.308, -6.003], [4.002, 0.0, -6.003], [2.001, 7.021, -6.003], [4.002, 5.714, -6.003], [2.001, 1.308, -6.003], [8.004, 10.119, -4.002], [6.003, 8.57, -4.002], [8.004, 4.406, -4.002], [6.003, 2.857, -4.002], [4.002, 10.119, -4.002], [2.001, 8.57, -4.002], [4.002, 4.406, -4.002], [2.001, 2.857, -4.002], [8.004, 0.0, -2.001], [6.003, 7.021, -2.001], [8.004, 5.714, -2.001], [6.003, 1.308, -2.001], [4.002, 0.0, -2.001], [2.001, 7.021, -2.001], [4.002, 5.714, -2.001], [2.001, 1.308, -2.001], [8.004, 10.119, 0.0], [6.003, 8.57, 0.0], [8.004, 4.406, 0.0], [6.003, 2.857, 0.0], [4.002, 10.119, 0.0], [2.001, 8.57, 0.0], [4.002, 4.406, 0.0], [2.001, 2.857, 0.0], [8.004, 0.0, 2.001], [6.003, 7.021, 2.001], [8.004, 5.714, 2.001], [6.003, 1.308, 2.001], [4.002, 0.0, 2.001], [2.001, 7.021, 2.001], [4.002, 5.714, 2.001], [2.001, 1.308, 2.001], [8.004, 10.119, 4.002], [6.003, 8.57, 4.002], [8.004, 4.406, 4.002], [6.003, 2.857, 4.002], [4.002, 10.119, 4.002], [2.001, 8.57, 4.002], [4.002, 4.406, 4.002], [2.001, 2.857, 4.002], [8.004, 0.0, 6.003], [6.003, 7.021, 6.003], [8.004, 5.714, 6.003], [6.003, 1.308, 6.003], [4.002, 0.0, 6.003], [2.001, 7.021, 6.003], [4.002, 5.714, 6.003], [2.001, 1.308, 6.003], [-0.113, 10.059, 7.901], [5.493, 10.848, 7.888], [4.114, 4.506, 8.01], [7.955, 4.659, 8.101], [1.988, 2.969, 8.011], [6.112, 8.139, 8.236], [1.864, 7.896, 8.315], [5.609, 1.967, 8.613], [3.514, 10.436, 8.874], [5.971, 4.361, 9.533], [1.38, 10.081, 9.71], [3.77, 6.219, 9.652], [7.066, 10.999, 10.157], [7.766, 6.176, 10.067], [4.221, 8.619, 10.01], [2.284, 0.988, 9.889], [0.099, 2.721, 10.475], [4.723, 11.452, 10.551], [2.074, 4.648, 10.728], [7.006, 8.475, 10.851], [1.75, 7.432, 10.907], [4.313, 4.23, 11.123], [5.362, 6.392, 11.682], [3.345, 2.255, 11.682], [0.82, 11.842, 11.897], [0.788, 9.278, 11.974], [7.423, 4.767, 12.15], [4.98, 8.636, 12.212], [2.973, 9.943, 12.303], [6.658, 2.065, 12.572], [1.587, 5.469, 12.7], [4.848, 0.888, 12.671], [6.42, 10.5, 12.739], [1.275, 3.023, 13.119], [4.97, 4.12, 13.23], [3.105, 7.227, 13.336], [0.228, 7.223, 13.253], [2.223, 0.371, 13.682], [0.829, 9.829, 14.187], [2.723, 4.764, 14.537], [3.504, 2.215, 14.445], [4.397, 11.102, 14.473], [8.019, 1.036, 14.536], [6.142, 6.037, 14.478], [5.354, 8.587, 14.459], [7.148, 3.568, 14.611], [1.649, 7.734, 14.999], [4.909, 4.194, 15.932], [1.331, 2.95, 15.886], [5.761, 1.641, 15.824], [4.022, 6.706, 15.855], [0.46, 5.508, 15.766], [3.103, 9.239, 15.871], [7.48, 7.992, 15.866], [2.198, 11.76, 15.944], [6.689, 10.515, 15.774], [2.655, 4.82, 17.217], [7.123, 3.56, 17.227], [3.563, 2.277, 17.179], [1.753, 7.334, 17.26], [6.23, 6.102, 17.227], [0.867, 9.899, 17.243], [5.294, 8.655, 17.243], [-0.014, 0.997, 17.177], [4.471, 11.195, 17.216], [0.431, 5.457, 18.578], [4.905, 4.191, 18.609], [1.338, 2.905, 18.523], [7.512, 7.993, 18.608], [3.991, 6.73, 18.553], [6.667, 10.528, 18.497], [3.085, 9.259, 18.573], [5.804, 1.666, 18.506], [2.203, 11.777, 18.61], [6.276, 6.09, 19.984], [2.66, 4.815, 19.879], [7.145, 3.543, 19.954], [5.293, 8.622, 19.934], [1.677, 7.38, 20.012], [4.418, 11.159, 19.885], [0.868, 9.912, 19.927], [3.56, 2.251, 19.843], [0.0, 1.047, 19.891]]}, "structure_relaxed_in_r2scan": {"lattice_angstrom": [[8.004, 0.0, 0.0], [0.0, 11.427, 0.0], [3.273, 4.746, 36.143]], "species": ["Rh", "Rh", "Rh", "Rh", "Rh", "Rh", "Rh", "Rh", "Rh", "Rh", "Rh", "P", "Rh", "Rh", "Rh", "Rh", "Rh", "P", "P", "Rh", "P", "P", "P", "Rh", "Rh", "P", "Rh", "Rh", "In", "P", "Rh", "Rh", "Rh", "Rh", "Rh", "Rh", "Ga", "Ga", "Rh", "Ga", "In", "Ga", "In", "In", "In", "P", "P", "P", "P", "Ga", "P", "Ga", "P", "Ga", "P", "Ga", "P", "P", "In", "P", "In", "P", "In", "P", "In", "Ga", "P", "Ga", "P", "Ga", "P", "Ga", "P", "P", "In", "P", "In", "P", "In", "P", "In", "Ga", "P", "Ga", "P", "Ga", "P", "Ga", "P", "P", "In", "P", "In", "P", "In", "P", "In", "Ga", "P", "Ga", "P", "Ga", "P", "Ga", "P", "P", "Rh", "P", "P", "In", "In", "In", "In", "P", "Rh", "Rh", "Ga", "Ga", "Ga", "Rh", "Ga", "In", "Rh", "Rh", "Rh", "Rh", "P", "Rh", "Rh", "Rh", "P", "Rh", "P", "Rh", "Rh", "P", "P", "Rh", "Rh", "Rh", "Rh", "Rh", "P", "Rh", "Rh", "Rh", "Rh", "Rh", "Rh", "Rh", "Rh", "P", "Rh", "Rh", "Rh", "Rh", "Rh", "Rh", "Rh", "Rh", "Rh", "Rh", "Rh", "Rh", "Rh", "Rh", "Rh", "Rh", "Rh", "Rh", "Rh", "Rh", "Rh", "Rh", "Rh", "Rh", "Rh", "Rh", "Rh", "Rh", "Rh", "Rh", "Rh", "Rh", "Rh", "Rh", "Rh", "Rh"], "cartesian_positions_angstrom": [[6.165, 9.615, -14.988], [0.602, 1.934, -14.956], [3.361, 5.863, -14.999], [2.425, 8.286, -14.974], [4.213, 3.286, -14.79], [7.792, 4.531, -14.884], [1.667, 10.837, -14.833], [6.945, 7.102, -14.81], [5.247, 0.71, -14.758], [5.589, 5.276, -13.464], [4.221, 9.604, -13.35], [1.993, 1.1, -13.395], [1.266, 6.297, -13.263], [0.188, 8.936, -13.322], [7.549, 11.637, -13.086], [6.715, 2.83, -13.01], [1.606, 3.473, -13.141], [5.881, 7.915, -12.972], [3.322, 4.88, -13.007], [3.939, 1.782, -12.619], [2.316, 8.54, -12.757], [5.282, 11.447, -12.566], [7.622, 5.007, -12.454], [3.87, 7.035, -12.226], [2.167, 10.74, -11.896], [7.838, 1.711, -11.338], [6.26, 9.64, -11.47], [6.388, 6.563, -10.979], [4.913, 3.802, -10.975], [0.433, 9.543, -11.034], [1.938, 2.179, -10.781], [1.638, 7.697, -10.684], [2.434, 4.854, -10.905], [7.603, 3.868, -10.472], [5.782, 1.3, -10.577], [4.183, 8.703, -9.818], [2.711, 0.228, -9.563], [4.072, 6.282, -9.726], [0.235, 11.407, -9.862], [0.358, 6.043, -9.534], [6.29, 7.894, -8.435], [5.898, -0.695, -9.147], [2.072, 2.817, -8.158], [5.944, 2.682, -8.196], [1.958, 8.361, -8.148], [4.038, 4.495, -8.004], [3.854, 10.303, -8.081], [0.012, 4.264, -7.93], [-0.026, 10.049, -7.89], [8.004, 0.0, -6.003], [6.003, 7.021, -6.003], [8.004, 5.714, -6.003], [6.003, 1.308, -6.003], [4.002, 0.0, -6.003], [2.001, 7.021, -6.003], [4.002, 5.714, -6.003], [2.001, 1.308, -6.003], [8.004, 10.119, -4.002], [6.003, 8.57, -4.002], [8.004, 4.406, -4.002], [6.003, 2.857, -4.002], [4.002, 10.119, -4.002], [2.001, 8.57, -4.002], [4.002, 4.406, -4.002], [2.001, 2.857, -4.002], [8.004, 0.0, -2.001], [6.003, 7.021, -2.001], [8.004, 5.714, -2.001], [6.003, 1.308, -2.001], [4.002, 0.0, -2.001], [2.001, 7.021, -2.001], [4.002, 5.714, -2.001], [2.001, 1.308, -2.001], [8.004, 10.119, 0.0], [6.003, 8.57, 0.0], [8.004, 4.406, 0.0], [6.003, 2.857, 0.0], [4.002, 10.119, 0.0], [2.001, 8.57, 0.0], [4.002, 4.406, 0.0], [2.001, 2.857, 0.0], [8.004, 0.0, 2.001], [6.003, 7.021, 2.001], [8.004, 5.714, 2.001], [6.003, 1.308, 2.001], [4.002, 0.0, 2.001], [2.001, 7.021, 2.001], [4.002, 5.714, 2.001], [2.001, 1.308, 2.001], [8.004, 10.119, 4.002], [6.003, 8.57, 4.002], [8.004, 4.406, 4.002], [6.003, 2.857, 4.002], [4.002, 10.119, 4.002], [2.001, 8.57, 4.002], [4.002, 4.406, 4.002], [2.001, 2.857, 4.002], [8.004, 0.0, 6.003], [6.003, 7.021, 6.003], [8.004, 5.714, 6.003], [6.003, 1.308, 6.003], [4.002, 0.0, 6.003], [2.001, 7.021, 6.003], [4.002, 5.714, 6.003], [2.001, 1.308, 6.003], [-0.193, 10.129, 7.914], [5.461, 10.842, 7.882], [4.131, 4.514, 8.011], [7.977, 4.667, 8.1], [2.015, 2.982, 8.027], [6.105, 8.143, 8.245], [1.897, 7.909, 8.324], [5.577, 1.968, 8.612], [3.52, 10.42, 8.901], [5.987, 4.356, 9.526], [1.342, 10.068, 9.688], [3.746, 6.199, 9.691], [7.048, 10.987, 10.205], [7.801, 6.162, 10.05], [4.229, 8.607, 10.036], [2.292, 0.965, 9.913], [0.15, 2.712, 10.453], [4.725, 11.534, 10.552], [2.068, 4.63, 10.798], [6.993, 8.436, 10.852], [1.748, 7.448, 10.925], [4.334, 4.184, 11.098], [5.362, 6.373, 11.694], [3.308, 2.271, 11.732], [0.811, 11.813, 11.923], [0.786, 9.295, 11.96], [7.429, 4.752, 12.14], [5.004, 8.615, 12.232], [3.001, 9.948, 12.306], [6.604, 2.055, 12.464], [1.552, 5.524, 12.716], [4.822, 0.876, 12.705], [6.409, 10.496, 12.748], [1.24, 3.014, 13.165], [4.942, 4.138, 13.215], [3.13, 7.225, 13.323], [0.194, 7.261, 13.278], [2.203, 0.38, 13.704], [0.844, 9.831, 14.191], [2.689, 4.778, 14.522], [3.508, 2.231, 14.463], [4.388, 11.1, 14.502], [7.977, 1.028, 14.509], [6.152, 6.018, 14.481], [5.329, 8.568, 14.465], [7.116, 3.53, 14.578], [1.669, 7.732, 15.004], [4.905, 4.184, 15.914], [1.306, 2.934, 15.892], [5.755, 1.631, 15.845], [4.012, 6.706, 15.857], [0.443, 5.475, 15.791], [3.089, 9.248, 15.902], [7.499, 7.986, 15.869], [2.182, 11.774, 15.939], [6.674, 10.514, 15.777], [2.632, 4.815, 17.221], [7.113, 3.542, 17.228], [3.556, 2.284, 17.186], [1.747, 7.321, 17.266], [6.211, 6.104, 17.223], [0.85, 9.89, 17.226], [5.296, 8.643, 17.25], [-0.024, 0.977, 17.175], [4.455, 11.194, 17.235], [0.413, 5.455, 18.588], [4.904, 4.193, 18.602], [1.325, 2.893, 18.553], [7.506, 7.992, 18.614], [3.961, 6.714, 18.582], [6.663, 10.514, 18.524], [3.079, 9.262, 18.584], [5.796, 1.655, 18.519], [2.196, 11.78, 18.595], [6.258, 6.083, 19.99], [2.651, 4.805, 19.882], [7.127, 3.548, 19.918], [5.284, 8.602, 19.945], [1.673, 7.39, 19.988], [4.407, 11.161, 19.879], [0.864, 9.916, 19.913], [3.551, 2.256, 19.848], [0.002, 1.02, 19.895]]}}], "notes_on_the_results": {"notes": ["in cells 1 and 2 the two interfaces together are rich in the semiconductor's anions, as the search could choose among a face's endings and add atoms; a real contact with fewer to draw on could have another barrier", "in all of its cells the two crystals have mixed, so the interface isn't abrupt: the barrier there is that of the mixed layer found, and not of the contact's own crystal and face, and the interface energy includes the heat of that reaction, as far as this thin cell and short search let it go", "the search could add or remove atoms at the chemical potentials given, as if from a reservoir, and the interface energy includes what that gained; had the two crystals been their only source, with pure elements left over or the alloy's proportions shifted, the same cells would give −1.50 J/m², or less if those elements reacted in turn"]}, "run_times": ["structure search with the learned potential PET-MAD, 8 runs (96 to 213 atoms): 333 to 763 s each on 16 vCPUs (Intel Xeon).", "r²SCAN relaxation in our DFT code, 2 runs (96 to 188 atoms): 118 to 279 s each on 16 vCPUs (AMD EPYC, Intel Xeon).", "r²SCAN single point in our DFT code (96 atoms): 342 s on 16 vCPUs (AMD EPYC).", "r²SCAN single point in our DFT code (188 atoms): 299 s on 16 vCPUs (AMD EPYC)."]}